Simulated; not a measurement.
{"formula": "Na3LuAt6", "space_group": "C2", "property": "electric field gradients and quadrupole couplings", "method": {"name": "r²SCAN+rVV10", "program": "dft", "known_error": "In our tests on 74 crystals, 83 quadrupole couplings of various elements lay typically 10% from the measured ones, and within 25% four times in five, though small ones can be far off."}, "notes": ["The gradients are for atoms at rest. Vzz is the tensor's principal value of largest size. A coupling is the size of eQVzz/h, for the isotope's tabulated quadrupole moment Q (Stone, IAEA, INDC(NDS)-0833, 2021). A site's number counts its element's sites in the structure's order.", "Spin–orbit coupling is left out, which can move the gradients at and beside Lu and At. In our tests it moved some heavy elements' by next to nothing, and Bi's in Bi₂Se₃ by over half.", "We haven't compared a gradient at At1, At2 and At3 with measurement, so the known error doesn't cover it.", "The remaining notes are on the crystal's structure and ground state.", "Nearly all the compounds of At from which the hull is built are copies of like elements' compounds, so a missing competing phase is likelier than usual.", "Spin–orbit coupling, left out unless a result names it, is strong in At. In our r²SCAN tests it raised four astatides' formation energies by 0.2 eV per At atom, lowered KAtF₄'s by as much, and narrowed the astatides' gaps by up to 0.9 eV.", "The gap in r²SCAN+rVV10 is typically 20 to 30% too narrow, by our tests.", "With spin–orbit coupling a gap in r²SCAN+rVV10 is usually too narrow, so it needn't be nearer the real one than the gap without."], "structure": {"cell": {"a": 7.903, "b": 13.641, "c": 7.852, "beta": 110.19}, "sites": [["Na", "2a", 0, 0, 0], ["Na", "2a", 0, 0.3388, 0], ["Na", "2b", 0, 0.8403, 0.5], ["Lu", "2a", 0, 0.6707, 0], ["At", "4c", 0.2348, 0.6684, 0.7578], ["At", "4c", 0.2419, 0.5136, 0.2506], ["At", "4c", 0.2466, 0.827, 0.2501]], "relaxed_in": "r²SCAN+rVV10", "starting_structure": "a guess, made by putting other elements into another crystal's structure, with its cell estimated from like compounds, by learned potentials and a fit to DFT's volumes"}, "values": {"sites": {"Na1": {"Vzz_1e21_V_per_m2": 0.042, "asymmetry": 0.38, "Vzz_axis": "at 58° to its shortest bond (to At)", "isotope": "23Na", "quadrupole_coupling_size_MHz": 0.105, "highest_NQR_line_MHz": 0.054}, "Na2": {"Vzz_1e21_V_per_m2": 0.188, "asymmetry": 0.45, "Vzz_axis": "towards a neighbouring At", "isotope": "23Na", "quadrupole_coupling_size_MHz": 0.472, "highest_NQR_line_MHz": 0.244}, "Na3": {"Vzz_1e21_V_per_m2": -0.23, "asymmetry": 0.27, "Vzz_axis": "towards a neighbouring At", "isotope": "23Na", "quadrupole_coupling_size_MHz": 0.576, "highest_NQR_line_MHz": 0.292}, "Lu": {"Vzz_1e21_V_per_m2": -2.65, "asymmetry": 0.78, "isotope": "175Lu", "quadrupole_coupling_size_MHz": 223, "highest_NQR_line_MHz": 44.7}, "At1": {"Vzz_1e21_V_per_m2": 27.2, "asymmetry": 0.71}, "At2": {"Vzz_1e21_V_per_m2": 41.0, "asymmetry": 0.03}, "At3": {"Vzz_1e21_V_per_m2": 27.7, "asymmetry": 0.65}}}, "ground_state": {"method": "r²SCAN+rVV10", "program": "dft", "energy_above_hull_meV_per_atom": 16, "magnetic_order": "none"}, "run_times": {"this_property": ["r²SCAN+rVV10 single point with electric field gradients (10 atoms, 96 k-points): 43 s on 16 vCPUs (Intel Xeon)."]}}